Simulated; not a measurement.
{"formula": "CaTiO3", "space_group": "Imma", "property": "Seebeck coefficient against doping and temperature", "of": {"carriers": "holes"}, "method": {"name": "Boltzmann equation at a constant relaxation time, on r²SCAN's bands with spin–orbit coupling", "program": "The DFT code and BoltzTraP2 26.3.1", "known_error": "In our only tests with gaps over 1 eV in r²SCAN, on three oxides and TiCoSb, whose gaps reach 2.2 eV, it fell short of all 14 measured coefficients, typically by a third."}, "notes": ["BoltzTraP2 interpolated the bands from 280 k-points that symmetry leaves distinct, and misses further points near the edges by about 1 meV.", "Each mass is that of one parabolic band with as many holes and the same conductivity or Seebeck coefficient.", "The values without an axis are for grains of all orientations side by side.", "While one sign of carrier conducts, the coefficient depends on how the relaxation time changes with energy, and not on its length. The second set of values has scattering in proportion to the density of states, which in doped crystals missed measurements by more, nearly always falling short, and sometimes had the wrong sign.", "Doping only moves the Fermi level in the static crystal's bands, which is crude at 10²¹ per cm³. Phonon drag and polarons are left out, and whether the crystal can be so doped or so heated isn't calculated.", "The remaining notes are on the crystal's structure and ground state.", "The gap in r²SCAN is typically 20 to 30% too narrow, by our tests."], "caution": "Some of these results are doubtful; see the notes after them.", "structure": {"cell": {"a": 5.422, "b": 7.601, "c": 5.431}, "sites": [["Ca", "4e", 0, 0.25, 0.4881], ["Ti", "4a", 0, 0, 0], ["O", "4e", 0, 0.25, 0.9159], ["O", "8g", 0.25, 0.0456, 0.25]], "relaxed_in": "r²SCAN", "starting_structure": "a calculated one from the Materials Project"}, "values": {"net_doping_per_cm3": [1e+18, 1e+19, 1e+20, 1e+21], "seebeck_coefficient_microvolt_per_K": {"300 K": [646, 448, 252, 91], "600 K": [746, 548, 352, 175], "900 K": [819, 621, 424, 238]}, "seebeck_coefficient_with_scattering_by_density_of_states_microvolt_per_K": {"300 K": [609, 411, 218, 48], "600 K": [681, 482, 285, 95], "900 K": [733, 534, 337, 145]}, "seebeck_coefficient_by_axis_microvolt_per_K": {"a": {"300 K": [644, 446, 251, 87], "600 K": [738, 539, 343, 164], "900 K": [806, 608, 410, 224]}, "b": {"300 K": [680, 482, 286, 141], "600 K": [867, 669, 474, 298], "900 K": [944, 746, 548, 352]}, "c": {"300 K": [645, 447, 252, 90], "600 K": [739, 541, 345, 166], "900 K": [804, 606, 408, 221]}}, "conductivity_over_relaxation_time_1e18_per_ohm_m_s": {"300 K": [0.015, 0.15, 1.6, 15], "600 K": [0.014, 0.14, 1.4, 13], "900 K": [0.012, 0.12, 1.2, 11]}, "conductivity_over_relaxation_time_by_axis_1e18_per_ohm_m_s": {"a": {"300 K": [0.023, 0.23, 2.3, 23], "600 K": [0.021, 0.21, 2.1, 19], "900 K": [0.016, 0.16, 1.6, 15]}, "b": {"300 K": [0.0015, 0.015, 0.15, 2.0], "600 K": [0.0024, 0.024, 0.25, 3.1], "900 K": [0.0036, 0.036, 0.37, 4.0]}, "c": {"300 K": [0.022, 0.22, 2.2, 21], "600 K": [0.019, 0.19, 1.9, 18], "900 K": [0.015, 0.15, 1.5, 14]}}, "fermi_level_below_the_valence_band_top_eV": {"300 K": [-0.13, -0.07, -0.01, 0.1], "600 K": [-0.32, -0.2, -0.08, 0.07], "900 K": [-0.54, -0.36, -0.18, 0.01]}, "conductivity_mass_in_electron_masses": {"300 K": [1.8, 1.8, 1.8, 1.8], "600 K": [2.0, 2.0, 2.0, 2.1], "900 K": [2.4, 2.4, 2.4, 2.6]}, "seebeck_mass_in_electron_masses": {"300 K": [3.3, 3.3, 3.2, 3.2], "600 K": [3.5, 3.5, 3.6, 3.9], "900 K": [4.2, 4.2, 4.2, 4.4]}, "highest_power_factor_over_relaxation_time_1e10_W_per_m_K2_s": {"300 K": 13, "600 K": 40, "900 K": 62}, "doping_at_that_power_factor_per_cm3": {"300 K": 5e+20, "600 K": 1e+21, "900 K": 1e+21}, "seebeck_coefficient_at_that_power_factor_microvolt_per_K": {"300 K": 135, "600 K": 175, "900 K": 238}, "gap_of_these_bands_eV": 2.64}, "ground_state": {"method": "r²SCAN", "program": "dft", "energy_above_hull_meV_per_atom": 12, "magnetic_order": "none"}, "notes_on_the_results": {"notes": ["The bands have a gap of 2.64 eV, against a gap of 2.64 eV without spin–orbit coupling.", "Within 0.3 eV of their top, the valence bands have maxima at the zone-boundary point k = (0, 1, 0) (one valley) and at the zone-boundary point k = (0.5, 0, 0.5) (2 valleys, 0.19 eV lower). Here k is in the reciprocal axes of the conventional cell. Valleys with a barrier of under 15 meV between them count as one.", "The highest power factor is sought among the dopings of 10¹⁷ to 10²¹ per cm³ that give the coefficient the carriers' own sign, and leave the Fermi level within 0.5 eV of the gap. At 600 and 900 K it is still rising at one of those limits.", "The remaining notes are on the crystal's structure and ground state.", "The crystal lies 12 meV per atom above another structure of this formula, a measured one (COD 1567488) in space group Pnma."]}, "run_times": {"this_property": ["r²SCAN+SOC single point with band energies, 3 runs (10 atoms, 72 k-points): from 7 s (bands at 64 k-points) to 10 s (bands at 72 k-points) on 16 vCPUs (AMD EPYC), summing to 27 s.", "BoltzTraP2, band interpolation and Boltzmann transport (10 atoms, 11 bands, 280 irreducible k-points): 9 s on 4 vCPUs (Intel Xeon).", "BoltzTraP2, band interpolation and search for valleys (10 atoms, 11 bands, 280 irreducible k-points): 4 s on 4 vCPUs (Intel Xeon).", "Together these used 8.1 vCPU-minutes."]}}